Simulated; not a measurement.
{"formula": "CaPt5", "space_group": "P6/mmm", "property": "surface energy and work function", "of": {"face": "(1 0 -1 1)", "termination": "half a plane of Pt, with Pt at 0.53 Å and CaPt2 at 1.59 Å beneath it as cut"}, "method": {"name": "r²SCAN on a slab", "program": "dft", "known_error": "In our r²SCAN tests, work functions were 0.2 eV too low on average and up to 0.7 (37 faces of 16 crystals), and five elements' mean surface energies within 21% of measurement; compounds' are untested."}, "notes": ["The surface stress is rough: in our test on one face of a metal, it went from 0.8 to 1.9 N/m with the mesh and the thickness.", "The cut leaves half of one plane on each side, and a face that ends in a whole plane can have very different values.", "The cut breaks 29.3 Pt–Pt (2.68 to 3.09 Å) and 23.4 Ca–Pt (3.09 to 3.46 Å) bonds per nm², for the two new faces together.", "The slab is bare and stoichiometric. A learned potential (PET-OMat) chose its cut and starting positions, from which r²SCAN relaxed it. A reconstruction may have been missed, and no other thickness was tried.", "The values leave out spin–orbit coupling."], "values": {"surface_energy_J_per_m2": 1.8, "work_function_eV": 4.8, "tensile_surface_stress_averaged_over_directions_N_per_m": 1.6, "outer_atoms_move_out_from_slab_middle_A": {"Pt": -0.1}}, "structure": {"cell": {"a": 5.352, "c": 4.385}, "sites": [["Ca", "1a", 0, 0, 0], ["Pt", "2c", "1/3", "2/3", 0], ["Pt", "3g", 0.5, 0, 0.5]], "relaxed_in": "r²SCAN", "starting_structure": "a calculated one from the Materials Project", "slab": {"atoms": 60, "thickness_A": 15.9, "surface_cell": {"a": 6.92, "b": 10.26, "gamma": 74.3}}}, "ground_state": {"method": "r²SCAN", "program": "dft", "energy_above_hull_meV_per_atom": 0, "magnetic_order": "none"}, "notes_on_the_results": {"notes": ["Another cut of this face gives 1.8 J/m², as the mean of its two sides.", "Another cut of this face gives 1.79 J/m², as the mean of its two sides."]}, "run_times": {"this_property": ["The learned potential PET-OMat, first guess at the structure, which DFT may not use (6 atoms): 13 s on 4 vCPUs (AMD EPYC).", "The learned potential PET-OMat, screening and relaxations of candidate slabs, 3 runs (at most 112 atoms): from 51 s (1 face) to 3.8 min (12 faces) on 16 vCPUs, summing to 5.8 min.", "r²SCAN relaxation in a fixed cell, 5 runs (cell with vacuum): from 17 s (24 atoms, 49 k-points, 4 steps) to 4.5 min (60 atoms, 24 k-points, 5 steps) on 16 vCPUs (AMD EPYC), summing to 11 min.", "r²SCAN single point, 6 runs: from 22 s (24 atoms, 121 k-points, cell with vacuum) to 5.0 min (60 atoms, 48 k-points, cell with vacuum) on 16 vCPUs (AMD EPYC), summing to 11 min.", "r²SCAN single point, 3 runs (6 atoms): from 12 s (1,815 k-points) to 50 s (2,541 k-points) on 4 vCPUs (AMD EPYC), summing to 1.8 min.", "Together these used 7.6 vCPU-hours.", "These runs were for 5 cuts of its faces together."]}}